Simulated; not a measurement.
{"formula": "La2Bi2O7", "space_group": "Fd-3m", "property": "phonon-limited electrical resistivity", "method": {"name": "An attempt at harmonic phonons and their coupling to the electrons by linear response in PBEsol, with spin–orbit coupling", "program": "dft", "known_error": "In our tests on 16 heavy metals it gave 0.6 to 1.3 times the measured resistivities, and typically 0.85 times."}, "notes": ["The second relaxation has no spin–orbit coupling.", "It's in PBEsol since we don't run r²SCAN's linear response with spin–orbit coupling."], "caution": "The crystal's structure or ground state is in some doubt; see the notes after the results.", "structure": {"origin_choice": 2, "cell": {"a": 11.169}, "sites": [["La", "16c", 0, 0, 0], ["Bi", "16d", 0.5, 0.5, 0.5], ["O", "8a", 0.125, 0.125, 0.125], ["O", "48f", 0.409, 0.125, 0.125]], "relaxed_in": "r²SCAN", "starting_structure": "a calculated one from the Materials Project"}, "values": {"resistivity_300K_microohm_cm": null}, "ground_state": {"method": "r²SCAN", "program": "dft", "energy_above_hull_meV_per_atom": 59, "magnetic_order": "none"}, "notes_on_the_results": {"notes": ["No value is given. In PBEsol it has an imaginary harmonic phonon, of 38.7i meV at Γ. The crystal may distort, or be held by its atoms' own motion, or the functional may be wrong. Over the three modes of that frequency, O has 100% of the atoms' mean square displacement. Of the mean square motion between O and its nearest neighbours (La and Bi), 48% is along the bonds and the rest across them. For the linear response, the crystal was first relaxed again in PBEsol, where its volume is 1.5% smaller.", "The remaining notes are on the crystal's structure and ground state.", "Learned potentials relaxed some other structures of this formula and put them higher, and DFT didn't calculate them, so one may still be lower.", "By the formula's charges, its Bi has a partly filled s shell, so in the real crystal those ions may split into two valences and open a gap. In our tests BaBiO₃, SrBiO₃ and BiO₂ were metals with one Bi site, but had gaps in lower forms with two."]}, "run_times": {"this_property": ["PBEsol single point, 2 runs (22 atoms): 8 s (3×3×3 k-mesh) and 16 s (7×7×7 k-mesh) on 4 vCPUs (AMD EPYC).", "PBEsol relaxation (22 atoms, 5×5×5 k-mesh, 5 steps): 7 s on 16 vCPUs (AMD EPYC).", "PBEsol+SOC DFPT electron–phonon coupling with its ground state, Boltzmann resistivity and Eliashberg equations, stopped early after an imaginary phonon (22 atoms, 108 k-points, 4-point q-mesh): 7.1 min on 60 vCPUs (AMD EPYC).", "Together these used 7.2 vCPU-hours."]}}